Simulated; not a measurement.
{"formula": "Na2U2O7", "space_group": "C2/m", "property": "relaxed structure and formation energy", "method": {"name": "r²SCAN", "program": "dft", "known_error": "On compounds of Pa to Cm in our tests, with or without rVV10, it missed over 50 measured formation enthalpies by 0.07 to 0.08 eV per atom and 147 volumes by 2.2% on average. Its competing phases and elements may have used any of our builds. Put on one zero, their energies agreed within 0.13 meV per atom in nine of ten, but about one magnetic run in fifty ended in another state."}, "notes": ["The values with spin–orbit coupling rest on a further run, with no atom moved. All the others leave it out. With Pa to Cm we haven't tested the coupling's effect on the formation energy against measurement, and it can differ much between functionals and between programs.", "The hull is built from a list of measured and predicted phases of these elements, in the same method. Most of those were relaxed by a learned potential and then loosely by DFT, which in a few left the potential's cell as it was.", "In our tests the cohesive energies of Th to Cm missed by up to 1 eV per atom.", "A label such as Na1 counts that element's sites, in the structure's order.", "The formation energy is relative to bcc Na, α-U and O₂ molecules.", "Uranium has no stable isotope, so this crystal is radioactive.", "Where empty 5f levels set the gap, that in r²SCAN can be far narrower than a hybrid functional's, and we haven't tested it against measurement.", "With spin–orbit coupling a gap in r²SCAN is usually too narrow, so it needn't be nearer the real one than the gap without."], "structure": {"cell": {"a": 12.808, "b": 7.806, "c": 6.902, "beta": 111.59}, "sites": [["Na", "2a", 0, 0, 0], ["Na", "2b", 0, 0.5, 0], ["Na", "4h", 0, 0.2452, 0.5], ["U", "4e", 0.25, 0.25, 0], ["U", "4i", 0.2593, 0, 0.5426], ["O", "4i", 0.1053, 0, 0.4487], ["O", "4i", 0.2889, 0, 0.8987], ["O", "4i", 0.4148, 0, 0.6324], ["O", "8j", 0.0954, 0.21, 0.8904], ["O", "8j", 0.243, 0.2957, 0.6809]], "relaxed_in": "r²SCAN", "before_relaxation": {"source": "a calculated one from the Materials Project", "space_group": "P2_1/c", "cell": {"a": 6.928, "b": 7.92, "c": 13.082, "beta": 110.69}, "sites": [["Na", "2a", 0, 0, 0], ["Na", "2c", 0, 0, 0.5], ["Na", "4e", 0.4944, 0.2458, 0.494], ["U", "4e", 0.0093, 0.2478, 0.2482], ["U", "4e", 0.4635, 0.007, 0.7437], ["O", "4e", 0.0861, 0.7244, 0.4057], ["O", "4e", 0.1088, 0.2292, 0.9021], ["O", "4e", 0.12, 0.5012, 0.2299], ["O", "4e", 0.2993, 0.68, 0.7623], ["O", "4e", 0.3376, 0.2158, 0.2586], ["O", "4e", 0.3643, 0.0031, 0.5895], ["O", "4e", 0.4331, 0.5018, 0.6036]]}}, "values": {"formation_energy_eV_per_atom": -3.025, "energy_above_hull_meV_per_atom": 0, "cohesive_energy_eV_per_atom": 6.02, "band_gap_eV": 2.02, "gap_is_direct": true, "least_direct_gap_eV": 2.02, "density_g_per_cm3": 6.56, "volume_Å3_per_atom": 14.58, "magnetic_order": "none", "formation_energy_with_spin_orbit_eV_per_atom": -3.057, "band_gap_with_spin_orbit_eV": 1.52, "least_direct_gap_with_spin_orbit_eV": 1.66, "dimensions_of_bonding": 3, "is_polar": false, "nearest_neighbours_Å": {"U–O": 1.84, "Na–O": 2.33}, "neighbours": {"Na1": "6 O (4 at 2.33 and 2 at 2.89 Å)", "Na2": "8 O (2 at 2.36, 2 at 2.53 and 4 at 2.81 Å) [distorted NaO₈ cube]", "Na3": "8 O (6 at 2.44 to 2.59 and 2 at 2.92 Å)", "U1": "6 O (2 at 1.87, 2 at 2.19 and 2 at 2.20 Å, the nearest two 180° apart) [UO₆ octahedron, uneven bonds, angles 76 to 104°]", "U2": "7 O (2 at 1.84 to 1.85 and 5 at 2.21 to 2.54 Å, the nearest two 179° apart)", "O1": "1 U at 1.84 Å and 3 Na (2 at 2.44 and 1 at 2.89 Å)", "O2": "3 U (2 at 2.19 and 1 at 2.34 Å) and 1 Na at 2.53 Å", "O3 and O4": "1 U at 1.85 to 1.87 Å and 3 Na at 2.33 to 2.81 Å", "O5": "3 U (1 at 2.20, 1 at 2.21 and 1 at 2.54 Å, the nearest two 143° apart) and 1 Na at 2.92 Å"}, "shortest_distances_of_other_pairs_Å": {"Na–U": 3.51, "U–U": 3.75, "Na–Na": 3.83}, "lowest_mixture_of_other_formulas": [{"formula": "Na5U5O18", "space_group": "C2/c", "share_of_atoms": 0.849, "formation_energy_eV_per_atom": -2.954, "structure_is_from": "the Materials Project"}, {"formula": "NaUO3", "space_group": "Pnma", "share_of_atoms": 0.151, "formation_energy_eV_per_atom": -3.14, "structure_is_from": "the Materials Project"}], "energy_above_that_mixture_meV_per_atom": -43}, "measured": ["Measured on Na2U2O7 (clarkeite, R-3m): density 6.39 g/cm³.", "Measured on Na2O7U2 (P21/c): formation enthalpy -3204 kJ/mol (at 298 K, by solution calorimetry).", "Measured on Na2U2O7 (phase not stated): formation enthalpy -3196.1 kJ/mol (298.15 K, solution calorimetry)."], "notes_on_the_results": {"notes": ["DFT reaches this structure both by itself and after a learned potential has taken the relaxation's first steps. No distortion of lower symmetry was looked for, except any that an order of spins or orbitals brings, so the crystal may be unstable against one.", "The crystal's relaxation began in space group P2_1/c with 44 atoms in the primitive cell, and ended within 0.03 Å of the higher symmetry of space group C2/m.", "Through its 6 O, Na1 shares edges with 6 Na, and corners with 6 U. Through their 8 O, Na2 and Na3 each share edges with 6 Na and 6 U. Through its 6 O, U1 shares edges with 4 Na and 2 U, and corners with 2 Na and 4 U (U–O–U 126 to 143°). Through its 7 O, U2 shares edges with 5 Na and 4 U, and corners with 1 Na and 2 U.", "Another structure of this formula, one from the Materials Project in space group P2_1, lies 7 meV per atom above the crystal.", "The relaxed crystal is itself among the listed phases, one from the Materials Project, and the Materials Project or the COD lists a sample in that entry's space group, which needn't be the relaxed crystal's.", "No moments survive from a start with parallel spins.", "The band gap is direct, at Γ. The conduction bands are as low at the zone-boundary point k = (1, 0, 0), to within 0.01 eV. Here k is in the reciprocal axes of the conventional cell."]}, "run_times": {"relaxation_and_ground_state": ["The learned potential PET-OMat, first guess at the structure, which DFT may not use (44 atoms): 14 s on 4 vCPUs (AMD EPYC).", "r²SCAN single point, 4 runs: from 12 s (44 atoms, 18 k-points, spin-polarised) to 48 s (44 atoms, 16 k-points, spin-polarised) on 16 vCPUs, summing to 1.8 min.", "r²SCAN single point, 2 runs (22 atoms): 12 s (24 k-points) and 26 s (30 k-points, spin-polarised) on 4 vCPUs (Intel Xeon).", "r²SCAN relaxation, 3 runs: from 41 s (22 atoms, 30 k-points, 2 steps) to 4.1 min (44 atoms, 16 k-points, 13 steps) on 16 vCPUs (Intel Xeon), summing to 6.8 min.", "r²SCAN single point with band energies (22 atoms, 30 k-points, bands at 76 k-points): 23 s on 16 vCPUs (Intel Xeon).", "r²SCAN single point with band energies (22 atoms, 30 k-points, bands at 10 k-points): 20 s on 4 vCPUs (Intel Xeon).", "r²SCAN+SOC single point with band energies, 2 runs (22 atoms, 24 k-points): 10 s (with a search for the band edges over many further k-points) and 29 s (bands at 12 k-points) on 16 vCPUs.", "Together these used 2.7 vCPU-hours."]}}